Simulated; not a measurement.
{"formula": "SbF5", "space_group": "I4/m", "property": "Mössbauer parameters", "of": {"nucleus": "121Sb"}, "method": {"name": "r²SCAN+rVV10", "program": "our DFT code", "known_error": "In our tests its isomer shifts missed 16 measured ones by 0.5 mm/s on average, and its quadrupole couplings missed 83 measured ones of various elements, three of them Sb's, by 10% in the median."}, "notes": ["The parameters are for atoms at rest. Velocities are for the γ ray of 37.13 keV. The coupling is eQVzz, for the ground level's tabulated quadrupole moment Q of −543 mb (Stone, IAEA, INDC(NDS)-0833, 2021).", "The isomer shift is against InSb, from the density at the nucleus by a straight line that is fitted to the measured shifts of 16 sites. In our tests that line put InSb itself at +0.47 mm/s, and not at zero. How well it ranks similar crystals hasn't been tested.", "Spin–orbit coupling is left out, which can move the gradients at and beside Sb. In our tests it moved some heavy elements' by next to nothing, and Bi's in Bi₂Se₃ by over half.", "The remaining notes are on the crystal's structure and ground state.", "The gap of a halide in r²SCAN+rVV10 is typically 25 to 35% too narrow, by our tests."], "caution": "The crystal's structure or ground state is in some doubt; see the notes after the results.", "values": {"sites": {"Sb": {"isomer_shift_mm_per_s": 9.1, "quadrupole_coupling_mm_per_s": -15.27, "Vzz_1e21_V_per_m2": 34.8, "asymmetry": 0, "Vzz_axis": "along c (towards a neighbouring F)"}}}, "structure": {"cell": {"a": 6.253, "c": 4.047}, "sites": [["Sb", "2a", 0, 0, 0], ["F", "2b", 0, 0, 0.5], ["F", "8h", 0.0922, 0.2821, 0]], "relaxed_in": "r²SCAN+rVV10", "starting_structure": "a calculated one from the Alexandria database"}, "ground_state": {"method": "r²SCAN+rVV10", "program": "our DFT code", "energy_above_hull_meV_per_atom": 0, "magnetic_order": "none"}, "notes_on_the_results": {"notes": ["By Löwdin's projections, Sb's valence shell holds 0.89 s and 1.44 p electrons, of which the p orbital along the axis of Vzz holds 0.48 electrons, and the two across it 0.48 each on average. These counts move charge from anions to cations, so they compare only between sites with like neighbours, and to about 0.03 electron. In our tests an imbalance of under 0.2 electron followed the gradient poorly. In a few test crystals an s electron was worth about −19 mm/s of shift, and a p electron +1.", "The remaining notes are on the crystal's structure and ground state.", "Only estimates put some other structures of this formula higher, so one may still be lower. They rest on stored DFT results in VASP's r²SCAN+rVV10, shifted by a fit to the scale of our DFT code's r²SCAN+rVV10. Only the shift depends on structures that a learned potential relaxed."]}, "run_times": {"this_property": ["Our DFT code, r²SCAN+rVV10 single point with electric field gradients (6 atoms, 500 k-points): 10 s on 4 vCPUs (AMD EPYC).", "Our DFT code, r²SCAN+rVV10 single point (6 atoms, 500 k-points): 8 s on 4 vCPUs (AMD EPYC).", "Together these used 72 vCPU-seconds."]}}